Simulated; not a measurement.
{"formula": "C15H13Cl3LuN3O", "space_group": "P-1", "property": "Bader charges", "method": {"name": "r²SCAN+rVV10, with Bader's analysis of the density", "program": "our DFT code", "known_error": "In our tests on over 100 crystals, our DFT code's and VASP's mean charges of an element differed by 0.01 e in the median, and by about 0.3 e at most, in perchlorates, where our DFT code's match a calculation with all the electrons."}, "notes": ["Sites are numbered by element in the order of the structure's list, and are given only where an element's atoms differ by 0.05 e or more.", "A Bader charge is not an oxidation state: in a salt it's usually smaller, and in an alloy it also counts how the atoms share the space.", "Our own script averages the atoms' charges, and gives any maximum of the density on a bond between two like atoms of a non-metal or metalloid to those atoms.", "The remaining notes are on the crystal's structure and ground state.", "In a crystal of molecules, the gap in r²SCAN+rVV10 was typically 35 to 45% narrower than by G₀W₀ in our tests."], "structure": {"cell": {"a": 7.339, "b": 9.908, "c": 12.039, "alpha": 70.16, "beta": 83.58, "gamma": 73.43}, "sites": [["N", "2i", 0.0187, 0.2971, 0.3985], ["N", "2i", 0.139, 0.4313, 0.1824], ["N", "2i", 0.395, 0.2474, 0.0847], ["H", "2i", 0.002, 0.8946, 0.4679], ["H", "2i", 0.0114, 0.1438, 0.9709], ["H", "2i", 0.1173, 0.2536, 0.7652], ["H", "2i", 0.1889, 0.6932, 0.9234], ["H", "2i", 0.3603, 0.9171, 0.5093], ["H", "2i", 0.2446, 0.3551, 0.6211], ["H", "2i", 0.2482, 0.7715, 0.354], ["H", "2i", 0.3122, 0.0532, 0.5514], ["H", "2i", 0.3151, 0.5504, 0.84], ["H", "2i", 0.3417, 0.8915, 0.1192], ["H", "2i", 0.3685, 0.489, 0.4312], ["H", "2i", 0.4307, 0.959, 0.9052], ["H", "2i", 0.4759, 0.6281, 0.2488], ["Lu", "2i", 0.2804, 0.1721, 0.2918], ["C", "2i", 0.0241, 0.5208, 0.2388], ["C", "2i", 0.0304, 0.737, 0.0728], ["C", "2i", 0.0287, 0.3247, 0.8125], ["C", "2i", 0.0505, 0.5536, 0.645], ["C", "2i", 0.0562, 0.7751, 0.4998], ["C", "2i", 0.1435, 0.6449, 0.0132], ["C", "2i", 0.1903, 0.4747, 0.5854], ["C", "2i", 0.1954, 0.7043, 0.4354], ["C", "2i", 0.1985, 0.4922, 0.0716], ["C", "2i", 0.2622, 0.5509, 0.4785], ["C", "2i", 0.3254, 0.3891, 0.0149], ["C", "2i", 0.371, 0.4365, 0.8949], ["C", "2i", 0.4372, 0.8093, 0.084], ["C", "2i", 0.4872, 0.8479, 0.965], ["C", "2i", 0.4895, 0.3359, 0.8447], ["O", "2i", 0.2925, 0.0225, 0.485], ["Cl", "2i", 0.0486, 0.0679, 0.2282], ["Cl", "2i", 0.4403, 0.075, 0.6945], ["Cl", "2i", 0.4841, 0.7114, 0.655]], "relaxed_in": "r²SCAN+rVV10", "starting_structure": "a measured one from the Crystallography Open Database"}, "values": {"mean_charges_e": {"N": -1.35, "H": 0.18, "Lu": 2.18, "C": 0.2, "O": -1.26, "Cl": -0.75}, "charges_of_unlike_sites_e": {"H1": 0.13, "H2": 0.09, "H3": 0.11, "H4": 0.11, "H5": 0.62, "H6": 0.1, "H7": 0.1, "H8": 0.62, "H9": 0.1, "H10": 0.11, "H11": 0.11, "H12": 0.12, "H13": 0.08, "C1": 0.54, "C2": -0.01, "C3": -0.02, "C4": 0.52, "C5": 0.53, "C6": -0.01, "C7": -0.03, "C8": -0.02, "C9": 0.53, "C10": -0.03, "C11": 0.52, "C12": -0.02, "C13": -0.02, "C14": 0.51, "C15": -0.02}, "mean_basin_volumes_Å3": {"N": 13.9, "H": 5.3, "Lu": 12.7, "C": 10.1, "O": 15.2, "Cl": 33.7}}, "ground_state": {"method": "r²SCAN+rVV10", "program": "our DFT code", "energy_above_hull_meV_per_atom": 193, "magnetic_order": "none"}, "run_times": {"this_property": ["Our DFT code, r²SCAN+rVV10 single point with Bader charges (72 atoms, 60 k-points): 36 s on 16 vCPUs (AMD EPYC)."]}}